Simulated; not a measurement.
{"title": "A matched pair for the selective deposition of Mo: Mo(cht)(CO)₃, with hexyne as the inhibitor, on W(110) and on Si₃N₄", "precursor": "Mo(cht)(CO)₃ [tricarbonyl(cycloheptatriene)molybdenum]", "inhibitor": "hexyne [3-hexyne]", "co-reactant": "H₂ [hydrogen]", "series": ["Selective deposition: each precursor, after hexyne [3-hexyne], on two surfaces. The first is bare W(110), and the second is amorphous Si₃N₄ with 4.3 NH₂ and 4.3 NH per nm²", "Selective deposition: Mo(cht)(CO)₃ [tricarbonyl(cycloheptatriene)molybdenum], after each inhibitor, on two surfaces. The first is bare W(110), and the second is amorphous Si₃N₄ with 4.3 NH₂ and 4.3 NH per nm²"], "method": "Plane-wave PAW DFT, on periodic slabs. Learned potentials quenched any glass and proposed the poses and paths, and r²SCAN+rVV10 refined the lowest, so it gives the structures, bond lengths and charges. The other functionals' energies are single points on those structures, with hybrids only where the slab has a gap. A lower pose or path may exist, and only a few sorts of first reaction were searched. On a layer those were up to three sorts at what is left of the surface, and one attack on the inhibitor.", "known_errors": "Such calculations failed our test of whether they predict a measured selectivity. A kinetic rule, which we fixed beforehand, turned their energies into a call of growth on one surface, on the other, or with no selectivity. It was right for 22 of 50 published cases (44%), where always saying “no selectivity” is right for 25. Of the 25 selective cases it got 6 and had 3 backwards, and it called 9 of the other 25 selective. Where all the functionals agreed it was right for 19 of 38. On 24 further cases it got 11, as does that same guess. This tests the slabs, the energies and that rule together, and says nothing of any one energy's accuracy. The simpler comparisons of rates that are given here weren't tested themselves, and neither they nor the methods' agreement should be read as a forecast of whether or where a film grows. Each surface is one small, ideal patch, which is taken to stay as it is. A rate is that of the most reactive site that was found, however scarce, so a face with few such sites can seem as reactive as one with many. Steps, grain boundaries, dirt, later reactions, the precursor's decomposition in the gas and the growth of nuclei are left out, so a ratio of first steps' rates isn't a film's selectivity. This method's transition states missed our check against measurements: r²SCAN+rVV10 put 18 of 19, mostly of small molecules on silicon and metals, lower against the gas than experiments do, and was off by 0.38 eV on average (76% of their mean size, or 3.7 decades in a rate at 250 °C), and rev-vdW-DF2 by 0.30 eV (59%). A second check judged r²SCAN+rVV10's mean errors by pass marks that we fixed beforehand. Its measurements are mostly of small molecules, and its desorptions mostly of weakly bound ones, near 200 K. The 55 free-energy barriers to desorption from metals were 22% off, mostly too high, which passes, but is no better than guessing one value for all (rev-vdW-DF2 was 30% off, mostly too low, and misses). Without Au and Ag r²SCAN+rVV10's error is 32%, which would miss. The 31 on bare oxides and graphite were 18% off, which passes (rev-vdW-DF2 was 29% off, and misses). The 20 prefactors of desorption were 1.5 decades off, mostly too high, which only just passes, but is no better than guessing one value for all. The 16 free-energy barriers to a first reaction on metals were 26% off, mostly too low, which misses (rev-vdW-DF2 was 26% off, mostly too low, and misses). The 14 free-energy barriers to a layer's decomposition on metals were 51% off, mostly too high, which misses, and is no better than guessing one value for all (rev-vdW-DF2 was 50% off, and misses). The worst was four times too high, in a perfect layer that left its fragments no free site, and 3 more layers gave no value. The 10 chances that a precursor reacts at a collision were 4.2 decades off, too high in 8, which misses, and is no better than guessing one value for all (rev-vdW-DF2 was 4.0 decades off, too high in 8, and misses). About half of those references are our estimates from the dose that saturates a face, whereas the calculation is for its best site. The 12 chances that H₂ or CH₄ reacts at a collision with a metal were 1.6 decades off, too high in 12, which passes (rev-vdW-DF2 was 1.0 decades off, too high in 10, and passes). The 43 full layers' densities were 27% off, which misses. On metals the outcome was right for 42 of 43 molecules that react on heating, and 18 of 27 that leave whole, which misses. Another 5 of its slowest cases hadn't ended. No rate was checked for a precursor of Mo, Ru or Hf, on a native oxide, or for any precursor on a layer. The Si₃N₄ slab isn't in its lowest form. The values here count from the slab as it was prepared, unless they say otherwise.", "definitions": "Energies are electronic ones, in eV, with no zero-point term. A binding energy, a top and a reaction energy count from the surface and the molecule apart, and are negative where they lie lower. A reaction's top is its highest saddle, or what stands in for one, and its products may lie higher still. Its barrier is that top above the whole molecule's bound state, as it's given. No barrier was searched between that state and the gas or a path's start, so the desorption barrier is taken as the binding's size. A reaction's values are those of the site where its path was followed, and its product may lie lower at another. A table of the fastest reaction's rates takes each method's own fastest at each temperature. But on a layer each reaction's way in from the gas was followed too, and gives the top where it's the harder step. A layer's loss counts from the intact layer, with any co-reactant apart. It's that of one of the better-held molecules, so a weaker one may go sooner, and the last ones later. A method that has no value for it is given r²SCAN+rVV10's in the fates. Those and the uptakes are a freshly dosed layer's, before any co-reactant. A star marks what is bound to the surface, and ·H a molecule or ligand that has taken up a hydrogen.", "rates": {"about": "Rates are by transition-state theory, from each named method's energies on r²SCAN+rVV10's structures, with a value for each temperature. The spread is the range of the methods' logarithms. rev-vdW-DF2 and optB88-vdW are close kin, so their agreement shows little. Gases are ideal, with their translation, rigid rotation, symmetry number and spin. Calculated vibrations are r²SCAN+rVV10's harmonic ones, of the whole molecule and of the surface's light atoms that it engages. A small imaginary one counts as real, and any under 50 cm⁻¹ is raised to that. Estimated vibrations come from a rule of ours, which turns a gas's rigid motions into soft vibrations and is fitted to calculated ones, so their prefactors are only typical ones. On 919 calculated states, most of them outside that fit, it misses the free energy's thermal part by 12% on average (about 13-fold in a rate at 280 °C), and by far more with bulky ligands, so it's shifted to match a like calculated state where there is one. For a bulky precursor that is bonded or reacting on an insulator's layer, that shift instead comes from fits of ours to how tightly its structure is held, made on about 4,000 calculated states. With each face left out in turn, they miss those states' thermal part by 5% on average (about threefold in a rate at 250 °C). They're less sure in the most crowded states, and at a top that is no saddle. On a conductor's layer the same fits are used, and are less sure, since they were made on insulators. They're corrected there by half of their mean miss on the clean face, for that precursor or else for others. Every site is taken to cover 0.2 nm², to match the calculated one, to ignore its neighbours and to trap each molecule that strikes it while it's empty. Desorption follows from that by detailed balance. “At once” marks a constant over kT/h, about 10¹³ s⁻¹, where this theory fails and no spread is given. A reaction's rate is how fast an unreacted site is converted for good, if that were its only reaction. A product can fall back until its by-product leaves, or until a further step uses it up, which is assumed to take a second. Only the time that a site spends unreacted is counted, unless a reaction's note says otherwise, so a rate can exceed that step's. A layer's group that leaves as a molecule counts as lost only once it's in the gas. An H atom that splits off an arriving molecule on a metal is assumed not to return. The rate includes the wait for a molecule, so it can't exceed the collisions, and methods that all reach that limit may still differ on the barrier. Tunnelling, other conformers and a weakly bound molecule's free gliding are left out, so the spread isn't the whole error. These are single steps on an ideal face, and not rates of growth.", "celsius": [150, 250, 350], "pressures_Pa": {"precursor": 10, "inhibitor": 100, "co-reactant": 100}}, "surfaces": {"W(110)": {"is": "bare W(110)", "work_function_eV": {"r²SCAN+rVV10": 4.99}}, "Si₃N₄": {"is": "amorphous Si₃N₄ with 4.3 NH₂ and 4.3 NH per nm²", "note": "This is one patch of 1.2 nm² of one glass, whose sites differ from each other and from other patches'. Its top has tetrahedra that share an edge, which may be unusually reactive.", "slab's_band_edges_from_the_vacuum_eV": {"r²SCAN+rVV10": {"highest_filled": -4.53, "lowest_empty": -0.76}, "HSE06-D3(BJ)": {"highest_filled": -5.15, "lowest_empty": -0.75}}}}, "precursor_on_the_clean_surfaces": {"W(110)": {"cell": "1.13 nm², 64 atoms before the gas, 3×3 k-points and 540 eV", "doubts": ["Some of these results are doubtful; see the notes after them."], "whole_molecule": {"held_by": "4 bonds between its Mo and the face's W, 9 bonds between its C and the face's W and 3 bonds between its O and the face's W", "shortest_distances_Å": {"its Mo to the face's W": 2.71, "its C to the face's W": 2.13, "its O to the face's W": 2.07}, "its_most_stretched_bond": "Mo–C, by 55%", "bader_charge_of_the_bound_molecule_e": -2.95, "binding_energy_eV": {"r²SCAN+rVV10": -6.57, "rev-vdW-DF2": -5.75, "optB88-vdW": -5.32, "spread": "1.25 eV (19%)"}, "vibrations": "calculated", "desorption": {"log10_prefactor_per_second_at_250_C": 21.5, "log10_rate_constant_per_second": {"r²SCAN+rVV10": [-58.3, -43.1, -32.7], "rev-vdW-DF2": [-48.5, -35.1, -26.1], "optB88-vdW": [-43.4, -31.0, -22.6], "spread": [14.9, 12.1, 10.1]}}}, "fastest_reaction_by_r²SCAN+rVV10_at_250_C": {"equation": "Mo(cht)(CO)₃ → C₁₀H₇MoO₃* + H*, by C–H scission", "doubts": ["Some of these results are doubtful; see the notes after them."], "sort": "scission of one of its C–H bonds", "lengths_at_its_top_Å": {"C–H, parting": 1.54}, "bader_charge_of_the_gas's_atoms_at_its_end_e": -4.06, "reaction_energy_eV": {"r²SCAN+rVV10": -7.28, "rev-vdW-DF2": -6.3, "optB88-vdW": -5.76, "spread": "1.52 eV (21%)"}, "vibrations": "calculated", "log10_prefactor_per_second_at_250_C": 12.9, "notes_on_the_results": {"doubts": ["Its reaction energy is that of a lower form of the product, to which no way was calculated."]}}, "other_reactions": [{"equation": "Mo(cht)(CO)₃ → Mo(cht)(CO)₂* + CO*", "doubts": ["Some of these results are doubtful; see the notes after them."], "r²SCAN+rVV10": {"reaction_energy_eV": -6.89}, "notes_on_the_results": {"doubts": ["At 250 °C its product mostly falls back.", "Its reaction energy is that of a lower form of the product, to which no way was calculated."]}}], "notes_on_the_results": {"doubts": ["The bound molecule has a bond far longer than in the gas (Mo–C, by 55%), so it's only loosely called whole. Its binding, and the barriers that count from it, are those of a molecule that has already opened or partly come apart."]}}}, "inhibitor_on_the_clean_surfaces": {"W(110)": {"cell": "1.13 nm², 64 atoms before the gas, 3×3 k-points and 510 eV", "whole_molecule": {"held_by": "6 bonds between its C and the face's W", "shortest_distances_Å": {"its C to the face's W": 2.14}, "its_most_stretched_bond": "C–C, by 18%", "bader_charge_of_the_bound_molecule_e": -1.23, "binding_energy_eV": {"r²SCAN+rVV10": -5.03, "rev-vdW-DF2": -4.49, "optB88-vdW": -4.3, "spread": "0.73 eV (15%)"}, "vibrations": "calculated", "desorption": {"log10_prefactor_per_second_at_250_C": 19.1, "log10_rate_constant_per_second": {"r²SCAN+rVV10": [-40.7, -29.2, -21.5], "rev-vdW-DF2": [-34.2, -24.0, -17.1], "optB88-vdW": [-31.9, -22.2, -15.6], "spread": [8.8, 7.0, 5.9]}}}, "fastest_reaction_by_r²SCAN+rVV10_at_250_C": {"equation": "hexyne → C₆H₉* + H*, by C–H scission", "doubts": ["Some of these results are doubtful; see the notes after them."], "sort": "scission of one of its C–H bonds", "lengths_at_its_top_Å": {"C–H, parting": 1.64}, "bader_charge_of_the_gas's_atoms_at_its_end_e": -1.89, "reaction_energy_eV": {"r²SCAN+rVV10": -5.15, "rev-vdW-DF2": -4.57, "optB88-vdW": -4.35, "spread": "0.80 eV (16%)"}, "vibrations": "calculated", "log10_prefactor_per_second_at_250_C": 13.4, "notes_on_the_results": {"doubts": ["By r²SCAN+rVV10 at 250 °C its H could return within a second, so its rate holds only if that H is carried off.", "Its reaction energy is that of a lower form of the product, to which no way was calculated."]}}}, "Si₃N₄": {"cell": "1.16 nm², 105 atoms before the gas, 1×1 k-points and 510 eV", "whole_molecule": {"held_by": "no bond or hydrogen bond, going by distances", "shortest_distances_Å": {"its C to the face's H": 2.4}, "bader_charge_of_the_bound_molecule_e": 0.0, "binding_energy_eV": {"r²SCAN+rVV10": -0.74, "rev-vdW-DF2": -0.69, "optB88-vdW": -0.89, "HSE06-D3(BJ)": -0.83, "ωB97M-V": -0.82, "spread": "0.20 eV (27%)"}, "vibrations": "calculated", "desorption": {"log10_prefactor_per_second_at_250_C": 16.9, "log10_rate_constant_per_second": {"r²SCAN+rVV10": [9.3, 10.7, 11.7], "rev-vdW-DF2": [9.9, 11.2, 12.1], "optB88-vdW": [7.5, 9.3, 10.5], "HSE06-D3(BJ)": [8.3, 9.9, 11.0], "ωB97M-V": [8.4, 10.0, 11.1], "spread": [2.4, 1.9, 1.6]}}}, "fastest_reaction_by_r²SCAN+rVV10_at_250_C": {"equation": "N–H* + hexyne → N–(hexyne·H)*", "doubts": ["Some of these results are doubtful; see the notes after them."], "sort": "addition of the face's N–H across its C≡C bond", "lengths_at_its_top_Å": {"N–H, parting": 1.05, "H–C, forming": 1.93, "C–N, forming": 1.87}, "bader_charge_of_the_gas's_atoms_at_its_end_e": 0.39, "reaction_energy_eV": {"r²SCAN+rVV10": -1.73, "rev-vdW-DF2": -1.67, "optB88-vdW": -1.76, "HSE06-D3(BJ)": -1.84, "ωB97M-V": -1.67, "spread": "0.17 eV (10%)"}, "vibrations": "calculated", "log10_prefactor_per_second_at_250_C": 11.1, "notes_on_the_results": {"doubts": ["Its reaction energy is that of a lower form of the product, to which no way was calculated."]}}, "other_reactions": [{"equation": "hexyne → C₆H₁₀*, with new covalent bonds", "doubts": ["Some of these results are doubtful; see the notes after them."], "r²SCAN+rVV10": {"reaction_energy_eV": -1.77}, "notes_on_the_results": {"doubts": ["Bonds changed as its surface was relaxed, so that may differ from its description.", "Its reaction energy is that of a lower form of the product, to which no way was calculated."]}}]}}, "inhibitor_layers": {"W(110)": {"form": "a layer of C₆H₉ from hexyne, held by C–W bonds (hexyne → C₆H₉* + ½ H₂)", "molecules_in_the_cell": 5, "molecules_per_nm2": 3.4, "height_Å": 4.8, "bonds_to_the_face": {"C–W": {"for_each_molecule": 7.0, "mean_Å": 2.26}}, "share_of_the_face_hidden_from_above": 0.96, "widest_opening_from_above_Å": 1.0, "widest_opening_with_one_missing_Å": 3.5, "energy_of_adding_the_first_eV": {"r²SCAN+rVV10": -4.07, "rev-vdW-DF2": -3.72, "optB88-vdW": -3.58, "spread": "0.49 eV (12%)"}, "loss_by_H₂": {"equation": "C₆H₉* + H₂ → hexyne + H*", "doubts": ["Some of these results are doubtful; see the notes after them."], "note": "In r²SCAN+rVV10 its top is crossed far faster than this, and the rate is set by the escape of what leaves.", "reaction_energy_with_the_by_product_adsorbed_eV": {"rev-vdW-DF2": -1.12, "optB88-vdW": -1.06}, "reaction_energy_with_the_by_product_in_the_gas_eV": {"r²SCAN+rVV10": 2.86, "rev-vdW-DF2": 2.62, "optB88-vdW": 2.58, "spread": "0.28 eV (10%)"}, "vibrations": "calculated", "log10_rate_per_molecule_per_second": {"rev-vdW-DF2": [-26.2, -17.3, -11.8], "optB88-vdW": [-24.6, -16.1, -11.3]}, "notes_on_the_results": {"doubts": ["Its path passes through a minimum at -1.36 eV in r²SCAN+rVV10, and its rate includes the wait there, with another state's vibrations standing in for that minimum's.", "A stretch of its way has no located saddle, and a higher one may lie there.", "Its saddle is very loose, or another motion's.", "The layer is crowded, in that its weakest molecule gains 1.1 eV less than a lone one in r²SCAN+rVV10. Any one molecule's loss can relieve that, so a fast loss may only thin the layer."]}}}, "Si₃N₄": {"no_layer": "No layer was built, since by r²SCAN+rVV10 the whole molecule leaves within a second even at 100 °C, and no reaction that was found would leave a lasting product within an hour at 1 kPa and up to 400 °C."}}, "precursor_on_a_full_layer": {"W(110)": {"cell": "1.48 nm², with 159 atoms in the slab and its layer, 2×2 k-points and a cutoff of 540 eV", "not_searched": ["No attack on the inhibitor was searched, since none of the usual sorts suits it and this precursor."], "whole_molecule": {"held_by": "no bond or hydrogen bond, going by distances", "shortest_distances_Å": {"its H to an inhibitor's H": 2.21}, "height_of_its_Mo_above_the_undisturbed_layer's_highest_heavy_atom_Å": 3.2, "bader_charge_of_the_bound_molecule_e": -0.01, "binding_energy_eV": {"r²SCAN+rVV10": -0.63, "rev-vdW-DF2": -0.52, "optB88-vdW": -0.74, "spread": "0.22 eV (35%)"}, "vibrations": "estimated", "desorption": {"log10_prefactor_per_second_at_250_C": 17.9, "log10_rate_constant_per_second": {"r²SCAN+rVV10": [11.8, 13.0, "at once"], "rev-vdW-DF2": ["at once", "at once", "at once"], "optB88-vdW": [10.4, 11.9, 12.8]}}}, "fastest_reaction_by_r²SCAN+rVV10_at_250_C": {"equation": "Mo(cht)(CO)₃ → Mo(cht)(CO)₂* + CO*", "doubts": ["Some of these results are doubtful; see the notes after them."], "sort": "scission of its Mo–CO bond", "lengths_at_its_top_Å": {"Mo–C, parting": 3.19}, "vibrations": "estimated", "log10_prefactor_per_second_at_250_C": 11.9, "notes_on_the_results": {"doubts": ["By r²SCAN+rVV10 at 250 °C its product mostly falls back, so its rate rests on the assumed further step, and would be higher if that is quicker.", "Its saddle wasn't followed down to the reactants and the products.", "Its product is a neutral MoC₁₀H₈O₃ with no bond to the face or the layer, which could desorb. That wasn't calculated, so its rate isn't that of anything's staying, and leaves out any escape before that product falls back."]}}}}, "precursor_on_a_layer_with_one_molecule_missing": {"W(110)": {"cell": "1.48 nm², with 144 atoms in the slab and its layer, 2×2 k-points and a cutoff of 540 eV", "not_searched": ["No attack on the inhibitor was searched, since none of the usual sorts suits it and this precursor."], "whole_molecule": {"held_by": "bonding of its O to the face's W", "shortest_distances_Å": {"its O to the face's W": 2.31}, "height_of_its_Mo_above_the_undisturbed_layer's_highest_heavy_atom_Å": 1.2, "bader_charge_of_the_bound_molecule_e": -0.13, "binding_energy_eV": {"r²SCAN+rVV10": -0.77, "rev-vdW-DF2": -0.57, "optB88-vdW": -0.86, "spread": "0.29 eV (38%)"}, "vibrations": "estimated", "desorption": {"log10_prefactor_per_second_at_250_C": 18.8, "log10_rate_constant_per_second": {"r²SCAN+rVV10": [9.3, 11.1, 12.3], "rev-vdW-DF2": [11.7, "at once", "at once"], "optB88-vdW": [8.3, 10.3, 11.6], "spread": [3.4, null, null]}}}, "notes_on_the_results": {"doubts": ["The whole precursor binds more strongly once it has entered between the inhibitors, which is listed as a reaction."]}}}, "comparison": {"about": "These are calculated steps on ideal slabs, and no forecast of whether or where a film grows, even where the methods agree. A rule that we built on such steps called 22 of 50 published cases of selective deposition rightly (44%), where always saying “no selectivity” gets 25. What follows comes from the same states as the rates above. The precursor's uptake is how often an empty site gains it for at least a second. Where the bound molecule stays that long, every collision is assumed to count, less any that a calculated saddle before that state turns back. Otherwise it's the collisions times the chance of its likeliest reaction that leaves its central atom there. It has a range where a product can fall back or carry that atom off, or where the whole molecule, if it ignored its neighbours, would fill most sites but leaves within a second, as the further step that uses that state up takes a second or no time. Where r²SCAN+rVV10 has a by-product leave within that second, its calculated exit is the further step, and gives no range. By our own criterion the inhibitor stays where a lone molecule takes the layer's form within 100 s at 100 Pa, and then can't return to the gas within a second. A form that loses an H to a metal, or an acidic one to a bare metallic nitride's N or a metal's adsorbed O (whose hop to the metal is assumed), stays instead unless it's over 0.2 eV uphill in free energy, with that H adsorbed or gone as H₂ at 0.1 Pa, and always where we lack the H's energy. The layer is then taken to be complete, unless heat removes one of its molecules, or takes one over the top of a scission on a metal (other than a β hydrogen's), within a second, which may only thin it, and the precursor then has no rate. Nor has it where a form that wouldn't last crosses such a top, or loses one of two fragments other than H, sooner than it returns to the gas. Otherwise, where no form stays the surface is taken to be clean, though a few molecules may still break there, and where only another form does, whose layer wasn't calculated, the precursor has no rate. A layer is full by our own cut-off on what a further molecule gains, and a missing molecule's site is as it was before the inhibitor came. Further bonds, cross-links and reactions of a molecule's leftover ligands are left out, and only a few sorts of loss were searched. A form that has given off a by-product is assumed not to return, though on a hydroxylated oxide it might, by taking a neighbouring OH's proton.", "the_inhibitor's_fate": {"W(110)": {"note": "These leave out its decomposition, which has no calculated rate.", "r²SCAN+rVV10": ["stays unless it decomposes", "stays unless it decomposes", "stays unless it decomposes"], "rev-vdW-DF2": ["stays unless it decomposes", "stays unless it decomposes", "stays unless it decomposes"], "optB88-vdW": ["stays unless it decomposes", "stays unless it decomposes", "stays unless it decomposes"]}, "Si₃N₄": {"r²SCAN+rVV10": ["reacts too slowly to stay", "reacts too slowly to stay", "reacts too slowly to stay"], "rev-vdW-DF2": ["reacts too slowly to stay", "reacts too slowly to stay", "reacts too slowly to stay"], "optB88-vdW": ["reacts too slowly to stay", "reacts too slowly to stay", "reacts too slowly to stay"], "HSE06-D3(BJ)": ["reacts too slowly to stay", "reacts too slowly to stay", "reacts too slowly to stay"], "ωB97M-V": ["reacts too slowly to stay", "reacts too slowly to stay", "reacts too slowly to stay"]}}, "log10_of_the_precursor's_uptake_on_W(110)_over_that_on_Si₃N₄": {"without the inhibitor": {"r²SCAN+rVV10": ["6.9 to 13.5", "6.8 to 12.0", "6.7 to 11.0"], "rev-vdW-DF2": ["7.5 to 15.4", "7.3 to 13.5", "7.2 to 12.2"], "optB88-vdW": ["4.8 to 12.3", "5.1 to 11.0", "5.3 to 10.1"], "spread": [3.1, 2.5, 2.1]}}, "at_250_C": {"the inhibitor": "By r²SCAN+rVV10, on W(110) the inhibitor stays unless it decomposes, and on Si₃N₄ it reacts too slowly to stay. On W(110) no rate is given for the layer's loss by heat.", "without the inhibitor": "By r²SCAN+rVV10, on W(110) the precursor binds by 6.6 eV and stays, and is assumed to be taken up at every collision, which is an upper limit, as any barrier on its way in is left out. On W(110) its bound state already has a bond far longer than in the gas, and so is partly reacted. On Si₃N₄ the precursor is taken up by reacting (Mo(cht)(CO)₃ → Mo(cht)(CO)₂* + CO), at about 10^-8 s⁻¹, or at very roughly 10^-3 s⁻¹ if the product of another path (N–H* + Mo(cht)(CO)₃ → N–Mo(CO)₃(cht·H)*), which can fall back, is used up at once. Its calculated uptake is at least tenfold faster on W(110) by all 3 methods."}}, "run_times": {"about": "Measured hours of all the calculations that this pair draws on, most of which other records share. A card is a GPU.", "programs": ["dft", "dft", "PET-MAD-S 1.6.0", "simple-dftd3 1.7"], "r²SCAN+rVV10": {"core_hours": 1238.28, "card_hours": 0.48}, "rev-vdW-DF2": {"core_hours": 157.46}, "optB88-vdW": {"core_hours": 179.78}, "HSE06-D3(BJ)": {"core_hours": 3.04, "card_hours": 0.1}, "ωB97M-V": {"core_hours": 12.97, "card_hours": 0.18}, "searches, and other runs": {"core_hours": 412.09, "card_hours": 0.25}}}